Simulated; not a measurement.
{"formula": "K2HgO2", "space_group": "I4/mmm", "property": "orbital make-up of the electronic states", "method": {"name": "r²SCAN, with Löwdin's projections of the states", "program": "our DFT code", "known_error": "In our tests on 61 crystals, our DFT code and VASP agreed within 0.05 eV on a centre and 1 point on a share nine times in ten, but another choice of orbitals often changes a share by 10 to 60% of itself, and typically moves a centre by 0.1 eV, or by 0.3 for an early metal's d and 0.7 for a metal's p."}, "notes": ["Our DFT code projects the states on free atoms' orbitals, made orthogonal by Löwdin's method, and our own script averages over energy, so counts and shares are approximate.", "A shell's centre is the mean energy of the middle 80% of its filled states, over all its element's atoms, and its marks are the means around their 10% and 90% points. Its count includes its share of the bonds, so a formally empty shell has one too.", "What a shell has below the lowest energy that is counted, as in the 2s bands of N, O and F, is left out, so its count can be short.", "Energies are from the valence-band top, and states are counted down to −12 eV, or −17 for K 3p and Hg 5d. A shell may have gaps between its marks, so its centre is a mean and needn't be a level. Weight in a distant band can pull a mark far out, and the centre too.", "The shares of the highest filled and the lowest empty state are means over any states that are degenerate with them. Those within 0.3 eV can differ, since a flatter band nearby can outweigh that state.", "These states are calculated without spin–orbit coupling, which would split Hg 5d.", "The remaining notes are on the crystal's structure and ground state.", "The gap in r²SCAN is typically 20 to 30% too narrow, by our tests."], "caution": "Some of these results are doubtful; see the notes after them.", "structure": {"cell": {"a": 3.899, "c": 13.957}, "sites": [["K", "4e", 0, 0, 0.3301], ["Hg", "2a", 0, 0, 0], ["O", "4e", 0, 0, 0.141]], "relaxed_in": "r²SCAN", "starting_structure": "a measured one from the Crystallography Open Database"}, "values": {"filled_shells": {"K 3p": {"electrons_per_atom": 6.0, "centre_eV": -12.34, "lower_mark_eV": -12.6, "upper_mark_eV": -12.2}, "Hg 5d": {"electrons_per_atom": 9.6, "centre_eV": -6.42, "lower_mark_eV": -6.7, "upper_mark_eV": -5.5}, "O 2p": {"electrons_per_atom": 5.2, "centre_eV": -1.2, "lower_mark_eV": -3.8, "upper_mark_eV": -0.2}}, "shares_within_0.3_eV_of_the_valence_band_top_percent": {"O 2p": 90, "Hg 5d": 7, "the rest": 3}, "shares_within_0.3_eV_of_the_conduction_band_bottom_percent": {"O 2p": 17, "Hg 5d": 2, "the rest": 81}, "shares_of_the_highest_filled_state_percent": {"O 2p": 92, "Hg 5d": 6, "the rest": 2}, "shares_of_the_lowest_empty_state_percent": {"O 2p": 15, "the rest": 84}}, "ground_state": {"method": "r²SCAN", "program": "our DFT code", "energy_above_hull_meV_per_atom": 0, "magnetic_order": "none"}, "notes_on_the_results": {"notes": ["The highest energy at which K 3p holds most of the states is −12.13 eV, and the next band begins 5.20 eV above that.", "The rest of the states lies in shells that aren't named, such as most elements' outer s, or in no orbital, as between the atoms. At the conduction-band bottom it is so large that the named shells are a poor description. Most metals' empty p shells aren't projected on, so their neighbours' counts and shares take in part of that weight."]}, "run_times": {"this_property": ["Our DFT code, r²SCAN single point with density of states (5 atoms, 7×7×7 k-mesh, 15×15×15 k-mesh for the density of states): 15 s on 4 vCPUs (AMD EPYC)."]}}